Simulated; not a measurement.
{"formula": "CaZnIn5", "space_group": "P4/mmm", "property": "Bader charges", "method": {"name": "r²SCAN, with Bader's analysis of the density", "program": "our DFT code", "known_error": "In our tests on over 100 crystals, our DFT code's and VASP's mean charges of an element differed by 0.01 e in the median, and by about 0.3 e at most, in perchlorates, where our DFT code's match a calculation with all the electrons."}, "notes": ["Sites are numbered by element in the order of the structure's list, and are given only where an element's atoms differ by 0.05 e or more.", "A Bader charge is not an oxidation state: in a salt it's usually smaller, and in an alloy it also counts how the atoms share the space.", "Our own script averages the atoms' charges, and gives any maximum of the density on a bond between two like atoms of a non-metal or metalloid to those atoms.", "Electrons between the atoms, as in an electride, count as an atom's unless the density has a maximum there."], "values": {"mean_charges_e": {"Ca": 1.31, "Zn": -0.19, "In": -0.22}, "charges_of_unlike_sites_e": {"In1": -0.36, "In2": -0.19}, "mean_basin_volumes_Å3": {"Ca": 14.5, "Zn": 18.1, "In": 28.4}}, "structure": {"cell": {"a": 4.808, "c": 7.551}, "sites": [["Ca", "1a", 0, 0, 0], ["Zn", "1b", 0, 0, 0.5], ["In", "1c", 0.5, 0.5, 0], ["In", "4i", 0, 0.5, 0.2952]], "relaxed_in": "r²SCAN", "starting_structure": "a calculated one from the Alexandria database"}, "ground_state": {"method": "r²SCAN", "program": "our DFT code", "energy_above_hull_meV_per_atom": 49, "magnetic_order": "none"}, "run_times": {"this_property": ["Our DFT code, r²SCAN single point with Bader charges (7 atoms, 500 k-points): 16 s on 4 vCPUs (AMD EPYC)."]}}